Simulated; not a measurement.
{"material": "P4/mbm YB₄(100) on Fm-3m Rh(111)", "family": "joints between two conductors", "design": {"substrate": "Rh", "film": "YB4", "fit": 1}, "method": "One abrupt interface between two stoichiometric slabs in vacuum, at 0 K, with the film strained to the substrate. Indices are on the axes of each space group's standard setting. Each crystal was relaxed beforehand in r²SCAN+rVV10 in VASP. The learned potential PET-MAD ranked its faces and endings, and with D3 chose the arrangement, and but for magnetic metals and some other magnets set the film's thinning and inner displacements and each slab's far face, which DFT holds as they are. r²SCAN+rVV10 in our DFT code (PAW, 480 eV, dipole correction) relaxed up to 6 Å on each side of the interface, and the same atoms of each slab alone, for up to three pairs of endings. The values are those of the pair with the highest work of separation less the cost of its two cuts, which is the potential's less what the bare slabs gain in DFT.", "check_against_measurements": {"summary": "The works were compared with published values for 30 pairs. The 6 pairs of solid elements, whose values rest on estimated surface energies, were 0.27 J/m² off (root mean square), but the 24 of a metal on a carbide, nitride or boride, mostly measured as liquid drops and then raised by 28% (the median by which the solid metals' calculated surface energies exceed their liquids' measured surface tensions), were 1.3 J/m² too high on average, and their differences hardly beat predicting none (1.15 against 1.26 J/m²). The work functions of 41 faces, nearly all of elements, were 0.31 eV off, and 0.11 eV too low on average. Works between other compounds, and the distance, are unchecked. About a fifth of the library was added after this comparison: most of its magnets, ordered alloys and semimetals, every crystal of over 24 atoms, and those with Pr, Nd or a noble gas.", "properties": {"work of separation": {"bar": "missed, with an error in a change of 1.18 J/m², against a bar of 0.45 and 1.44 for predicting no change", "least_change_taken_as_resolved": "1.45 J/m²"}, "contact potential": {"bar": "missed, with an error in a change of 0.41 eV, against a bar of 0.30 and 0.82 for predicting no change", "least_change_taken_as_resolved": "0.45 eV"}}}, "warnings": ["Nothing tests how far the two crystals would react in time, or whether this interface could be grown. Other faces, endings or oxygen contents can give very different values."], "substrate": {"formula": "Rh", "space_group": "Fm-3m", "lattice_lengths_A": [3.795, 3.795, 3.795], "face": "(111)", "cells_in_the_ending": 1, "outer_planes_before_relaxing": "Rh, Rh at 2.2 Å", "bare_work_function_eV": 5.22}, "film": {"formula": "YB4", "space_group": "P4/mbm", "lattice_lengths_A": [7.096, 7.096, 4.013], "face": "(100)", "cells_in_the_ending": 1, "outer_planes_before_relaxing": "YB, B at 0.7 Å, B₃ at 1.2 Å, B at 1.6 Å", "on_the_relaxed_bare_face": "each element's outermost atom lies at a depth of 0.0 Å for B and 0.0 Å for Y", "note": "The lattice lengths are the unstrained crystal's, and the bare levels the strained film's.", "bare_work_function_eV": 3.79}, "fit": "2 cells of YB₄(100) on 9 of Rh(111), with [01-1] along [10-1], in 56.1 Å² and 134 atoms; the film is strained by +0.3% and −1.8% in the plane and +0.3% along its normal", "values": {"work_of_separation_J_per_m2": 3.48, "shortest_distance_across_A": 2.19, "contact_potential_eV": -1.43}, "standard_errors": {}, "definitions": {"work_of_separation_J_per_m2": "The energy to part the interface into two relaxed slabs, with the film still strained.", "shortest_distance_across_A": "The shortest distance between an atom of the substrate and one of the film.", "contact_potential_eV": "The film's work function less the substrate's, on the bare faces that join."}, "search": ["the learned potential PET-MAD, with D3's dispersion, relaxed 32 placings, and has a work of separation of 3.66 J/m² for this one", "YB₄ ends, before relaxing and in one cell of its face, in YB, B at 0.7 Å, B₃ at 1.2 Å, B at 1.6 Å"], "other_endings": [], "bonding": "shortest distance across 2.19 Å (B–Rh, the film's atom first); contacts within 1.17 times their covalent radii and 0.7 Å of both atoms' shortest: B–Rh 10.7 per nm² at 2.19–2.25 Å, Y–Rh 10.7 per nm² at 2.53–2.79 Å", "structure": {"cell_A": [[8.049, 0.0, 0.0], [-4.025, 6.971, 0.0], [0.0, 0.0, 40.32]], "symbols": "Rh Rh Rh Rh Rh Rh Rh Rh Rh Rh Rh Rh Rh Rh Rh Rh Rh Rh Rh Rh Rh Rh Rh Rh Rh Rh Rh Rh Rh Rh Rh Rh Rh Rh Rh Rh Rh Rh Rh Rh Rh Rh Rh Rh Rh Rh Rh Rh Rh Rh Rh Rh Rh Rh Y B B B B B B B B Y Y B B B B B B B B Y Y B B B B B B B B Y Y B B B B B B B B Y Y B B B B B B B B Y Y B B B B B B B B Y Y B B B B B B B B Y Y B B B B B B B B Y", "substrate_atoms": 54, "positions_from_the_learned_potential_A": [[1.34, 0.77, 7.22], [0.0, 1.55, 9.36], [0.01, 0.0, 11.52], [1.34, 0.78, 13.7], [-0.02, 1.58, 15.89], [0.08, 0.05, 17.96], [0.0, 3.1, 7.22], [-1.34, 3.87, 9.36], [-1.34, 2.33, 11.52], [0.0, 3.11, 13.72], [-1.37, 3.86, 16.0], [-1.21, 2.27, 18.45], [-1.34, 5.42, 7.22], [-2.68, 6.19, 9.36], [-2.68, 4.65, 11.52], [-1.33, 5.42, 13.72], [-2.66, 6.17, 15.89], [-2.66, 4.78, 18.45], [4.03, 0.77, 7.22], [2.68, 1.55, 9.36], [2.69, 0.0, 11.52], [4.02, 0.77, 13.72], [2.63, 1.52, 15.87], [2.7, 0.03, 18.18], [2.69, 3.1, 7.22], [1.34, 3.87, 9.36], [1.35, 2.33, 11.52], [2.68, 3.1, 13.72], [1.33, 3.87, 15.9], [1.38, 2.32, 18.17], [1.34, 5.42, 7.22], [0.0, 6.19, 9.36], [0.01, 4.65, 11.52], [1.34, 5.42, 13.74], [-0.01, 6.19, 15.9], [0.02, 4.66, 18.07], [6.71, 0.77, 7.22], [5.37, 1.55, 9.36], [5.37, 0.0, 11.52], [6.71, 0.78, 13.69], [5.42, 1.55, 15.83], [5.33, 0.06, 18.06], [5.37, 3.1, 7.22], [4.03, 3.87, 9.36], [4.03, 2.33, 11.52], [5.39, 3.11, 13.71], [4.05, 3.92, 15.83], [4.08, 2.35, 17.82], [4.03, 5.42, 7.22], [2.68, 6.19, 9.36], [2.69, 4.65, 11.52], [4.03, 5.43, 13.69], [2.7, 6.21, 15.88], [2.72, 4.58, 18.06], [1.67, 0.96, 33.09], [-0.87, 1.82, 33.1], [4.34, 0.18, 32.33], [5.78, 1.0, 32.29], [7.42, 0.57, 31.93], [6.22, 2.64, 31.93], [-0.16, 2.22, 31.53], [1.27, 3.06, 31.23], [6.6, 1.48, 30.64], [1.92, 5.75, 30.62], [0.84, 0.48, 29.62], [1.55, 3.21, 29.54], [6.28, 1.3, 28.96], [4.85, 0.47, 28.58], [1.18, 4.38, 28.32], [2.38, 2.3, 28.31], [0.71, 2.73, 28.04], [-0.73, 1.91, 27.69], [-0.01, 6.95, 27.06], [2.69, 6.2, 27.02], [1.68, 0.97, 26.06], [7.03, 1.72, 26.01], [4.3, 0.17, 25.38], [5.74, 0.98, 25.03], [7.41, 0.55, 24.76], [6.21, 2.64, 24.76], [-0.18, 2.21, 24.49], [1.25, 3.03, 24.12], [6.59, 1.47, 23.52], [1.83, 5.7, 23.48], [0.91, 0.52, 22.49], [1.55, 3.2, 22.44], [6.3, 1.32, 21.83], [4.83, 0.47, 21.51], [1.16, 4.37, 21.19], [2.34, 2.29, 21.16], [0.7, 2.74, 20.79], [-0.79, 1.99, 20.56], [0.08, 6.94, 19.89], [2.76, 6.23, 20.19], [-0.34, 4.45, 33.09], [-2.88, 5.3, 33.1], [2.33, 3.66, 32.33], [3.76, 4.49, 32.29], [5.41, 4.06, 31.93], [4.21, 6.13, 31.93], [-2.17, 5.71, 31.53], [-0.74, 6.54, 31.23], [4.59, 4.97, 30.64], [3.93, 2.26, 30.62], [-1.17, 3.97, 29.62], [-0.46, 6.7, 29.54], [4.26, 4.78, 28.96], [2.84, 3.96, 28.58], [3.19, 0.9, 28.32], [0.36, 5.79, 28.31], [-1.31, 6.22, 28.04], [-2.74, 5.39, 27.69], [2.0, 3.46, 27.06], [4.7, 2.71, 27.02], [-0.33, 4.45, 26.06], [5.02, 5.21, 26.01], [2.29, 3.66, 25.38], [3.73, 4.47, 25.03], [5.39, 4.04, 24.76], [4.19, 6.12, 24.76], [-2.19, 5.7, 24.49], [-0.77, 6.53, 24.12], [4.57, 4.96, 23.52], [3.84, 2.21, 23.48], [-1.1, 4.01, 22.5], [-0.47, 6.7, 22.44], [4.3, 4.79, 21.83], [2.83, 3.94, 21.51], [3.16, 0.87, 21.16], [0.34, 5.78, 21.19], [-1.29, 6.19, 20.79], [-2.69, 5.28, 20.56], [2.03, 3.56, 19.89], [4.72, 2.72, 20.23]], "relaxed_positions_A": [[1.34, 0.77, 7.22], [0.0, 1.55, 9.36], [0.01, 0.0, 11.52], [1.35, 0.77, 13.7], [-0.03, 1.58, 15.91], [0.06, 0.05, 18.01], [0.0, 3.1, 7.22], [-1.34, 3.87, 9.36], [-1.34, 2.33, 11.52], [0.01, 3.09, 13.73], [-1.37, 3.87, 15.99], [-1.27, 2.3, 18.4], [-1.34, 5.42, 7.22], [-2.68, 6.19, 9.36], [-2.68, 4.65, 11.52], [-1.33, 5.42, 13.73], [-2.69, 6.19, 15.9], [-2.68, 4.74, 18.42], [4.03, 0.77, 7.22], [2.68, 1.55, 9.36], [2.69, 0.0, 11.52], [4.04, 0.77, 13.72], [2.62, 1.53, 15.87], [2.67, 0.02, 18.17], [2.69, 3.1, 7.22], [1.34, 3.87, 9.36], [1.35, 2.33, 11.52], [2.7, 3.09, 13.72], [1.32, 3.88, 15.9], [1.32, 2.34, 18.2], [1.34, 5.42, 7.22], [0.0, 6.19, 9.36], [0.01, 4.65, 11.52], [1.35, 5.42, 13.74], [-0.02, 6.2, 15.91], [-0.02, 4.67, 18.08], [6.71, 0.77, 7.22], [5.37, 1.55, 9.36], [5.37, 0.0, 11.52], [6.73, 0.77, 13.7], [5.4, 1.57, 15.85], [5.28, 0.07, 18.06], [5.37, 3.1, 7.22], [4.03, 3.87, 9.36], [4.03, 2.33, 11.52], [5.39, 3.11, 13.7], [4.05, 3.92, 15.86], [4.03, 2.35, 17.85], [4.03, 5.42, 7.22], [2.68, 6.19, 9.36], [2.69, 4.65, 11.52], [4.05, 5.42, 13.69], [2.69, 6.21, 15.9], [2.68, 4.57, 18.06], [1.67, 0.97, 33.1], [-0.87, 1.82, 33.11], [4.34, 0.19, 32.33], [5.78, 1.01, 32.29], [7.42, 0.58, 31.93], [6.22, 2.65, 31.93], [-0.16, 2.23, 31.53], [1.27, 3.07, 31.23], [6.6, 1.49, 30.64], [1.92, 5.76, 30.62], [0.84, 0.49, 29.63], [1.55, 3.22, 29.54], [6.28, 1.3, 28.96], [4.85, 0.48, 28.58], [1.18, 4.39, 28.32], [2.38, 2.31, 28.32], [0.71, 2.74, 28.04], [-0.73, 1.92, 27.69], [-0.01, 6.96, 27.07], [2.69, 6.2, 27.02], [1.68, 0.97, 26.06], [7.03, 1.73, 26.01], [4.3, 0.18, 25.39], [5.74, 0.99, 25.03], [7.41, 0.57, 24.77], [6.21, 2.64, 24.76], [-0.18, 2.22, 24.5], [1.26, 3.03, 24.12], [6.58, 1.48, 23.52], [1.85, 5.72, 23.51], [0.9, 0.52, 22.5], [1.55, 3.2, 22.43], [6.3, 1.32, 21.84], [4.83, 0.48, 21.51], [1.16, 4.38, 21.22], [2.35, 2.31, 21.14], [0.7, 2.76, 20.79], [-0.77, 1.99, 20.55], [0.08, 6.93, 19.9], [2.76, 6.24, 20.2], [-0.34, 4.46, 33.1], [-2.88, 5.31, 33.11], [2.33, 3.67, 32.33], [3.76, 4.49, 32.29], [5.41, 4.07, 31.93], [4.21, 6.14, 31.93], [-2.17, 5.72, 31.53], [-0.74, 6.55, 31.23], [4.59, 4.97, 30.64], [3.93, 2.27, 30.62], [-1.17, 3.98, 29.63], [-0.46, 6.71, 29.54], [4.26, 4.79, 28.96], [2.84, 3.96, 28.58], [3.19, 0.9, 28.32], [0.36, 5.79, 28.32], [-1.31, 6.22, 28.04], [-2.74, 5.4, 27.69], [2.0, 3.47, 27.07], [4.7, 2.72, 27.02], [-0.33, 4.46, 26.06], [5.02, 5.21, 26.01], [2.29, 3.66, 25.39], [3.72, 4.48, 25.03], [5.4, 4.06, 24.77], [4.19, 6.13, 24.76], [-2.19, 5.71, 24.5], [-0.77, 6.54, 24.13], [4.57, 4.97, 23.52], [3.86, 2.23, 23.52], [-1.1, 4.01, 22.53], [-0.48, 6.72, 22.43], [4.3, 4.79, 21.84], [2.84, 3.95, 21.51], [3.17, 0.88, 21.14], [0.35, 5.79, 21.21], [-1.29, 6.2, 20.8], [-2.69, 5.31, 20.56], [2.03, 3.59, 19.9], [4.75, 2.74, 20.25]], "largest_force_eV_per_A": 0.048}, "run_times": ["structure search with the learned potential PET-MAD and D3 (134 atoms): 249 s on 16 vCPUs (AMD EPYC).", "r²SCAN+rVV10 relaxation of a slab in our DFT code, 3 runs (54 to 134 atoms): 30 to 132 s each on 16 vCPUs (AMD EPYC, Intel Xeon).", "r²SCAN+rVV10 single point of a slab in our DFT code (134 atoms): 199 s on 60 vCPUs (AMD EPYC).", "r²SCAN+rVV10 single point of a slab in our DFT code, 2 runs (54 to 80 atoms): 125 to 143 s each on 16 vCPUs (Intel Xeon)."]}